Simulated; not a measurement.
{"formula": "Na3AlF6", "space_group": "P2_1/c", "property": "relaxed structure and ground state", "method": {"name": "PBEsol", "program": "VASP 6.6.1", "in_general": "The crystal is relaxed with density functional theory in VASP, a plane-wave PAW code, using PBEsol, a GGA functional, with spin. DFT starts from a learned potential's guess (PET-MAD or PET-OMat) where that lies near the starting structure, and from the starting structure too where the guess goes far. A few collinear magnetic orders are tried wherever a moment survives, and the relaxation keeps the starting symmetry unless such an order lowers it. All this is at 0 K, for perfectly ordered crystals, without zero-point energy, spin–orbit coupling, a Hubbard U or long-range dispersion forces. VASP gives the energies, forces and stresses, and our own optimiser moves the atoms and the cell, with the stress corrected for the finite cutoff."}, "structure": {"cell": {"a": 5.414, "b": 5.626, "c": 9.473, "beta": 124.69}, "sites": [["Na", "2a", 0, 0, 0], ["Na", "4e", 0.2295, 0.0546, 0.746], ["Al", "2d", 0.5, 0, 0.5], ["F", "4e", 0.1798, 0.1758, 0.4523], ["F", "4e", 0.2671, 0.7327, 0.4324], ["F", "4e", 0.3897, 0.0494, 0.2811]], "relaxed_in": "PBEsol", "starting_structure": "a measured one from the Crystallography Open Database", "before_relaxation": {"space_group": "P2_1/c", "cell": {"a": 5.405, "b": 5.593, "c": 9.448, "beta": 124.71}, "sites": [["Na", "2a", 0, 0, 0], ["Na", "4e", 0.2344, 0.052, 0.7482], ["Al", "2d", 0.5, 0, 0.5], ["F", "4e", 0.1785, 0.1765, 0.453], ["F", "4e", 0.2715, 0.7285, 0.4362], ["F", "4e", 0.3848, 0.0436, 0.2818]]}}, "values": {"volume_Å3_per_atom": 11.86, "density_g_per_cm3": 2.94, "formation_energy_eV_per_atom": -3.135, "band_gap_eV": 6.78, "least_direct_gap_eV": 6.84, "magnetic_order": "none"}, "measured": ["Measured at an unlisted temperature: a = 5.405 Å, b = 5.593 Å, c = 9.448 Å and β = 124.71° (Ross et al., Journal of Solid State Chemistry, 2003; COD 9012281). The relaxed volume is 1.1% larger. In the measured cell, the relaxed fractional coordinates put every atom within 0.05 Å of its measured place."], "notes_on_the_results": {"notes": ["Relaxed Na₃AlF₆: space group P2_1/c, 20 atoms in the primitive cell, 11.86 Å³ per atom, 2.94 g/cm³", "Neighbours: Na1 has 6 F (2 at 2.23, 2 at 2.29 and 2 at 2.30 Å) [NaF₆ octahedron, angles 85 to 95°]. Na2 has 8 F at 2.29 to 2.87 Å [1 more F at 3.27 Å]. Al has 6 F (4 at 1.82 and 2 at 1.83 Å) [AlF₆ octahedron]. F1 has 1 Al at 1.82 Å and 4 Na (2 at 2.23 to 2.32 and 2 at 2.61 to 2.73 Å). F2 has 1 Al at 1.83 Å and 4 Na (3 at 2.30 to 2.52 and 1 at 2.87 Å). F3 has 1 Al at 1.82 Å and 3 Na (2 at 2.29 and 1 at 2.34 Å). The shortest Na–Na distance is 3.16 Å and Na–Al 3.19 Å.", "Formation energy: −3.135 eV per atom, from bcc Na (space group Im-3m), fcc Al (space group Fm-3m) and F₂ molecules.", "Magnetism: no moments survive from a start with parallel spins.", "Band gap (PBEsol): 6.78 eV, indirect, from the zone-boundary point k = (0.5, 0, 0) to Γ. The least direct gap is 6.84 eV, at Γ. Here k is in the reciprocal axes of the conventional cell."]}, "run_times": {"this_calculation": ["VASP, PBEsol single point, 2 runs (20 atoms): 31 s (90 k-points) and 38 s (24 k-points, spin-polarised, light settings) on 32 vCPUs (Intel Xeon).", "The learned potential PET-OMat, finite-difference Hessian to precondition DFT's relaxation (20 atoms): 11 s on 4 vCPUs (AMD EPYC).", "VASP, PBEsol relaxation (20 atoms, 24 k-points, 4 steps): 57 s on 32 vCPUs (Intel Xeon).", "VASP, PBEsol single point with band energies (20 atoms, 36 k-points, bands at 126 k-points): 1.7 min on 32 vCPUs (AMD EPYC).", "Together these used 2.0 vCPU-hours."]}}